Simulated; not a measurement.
{"series": "on several surfaces: first SiCl₄ binds at X–H and loses Cl as HCl; and in this step the grafted group loses Cl as HCl to another X–H", "what_changes": "the surface", "about": "These values are gathered from the members' own records, and the series may have further members that aren't given here. A pair of members is compared in the methods that have both. The methods disagree on it if two put it in opposite orders, each by more than any stated margin, and it's otherwise too close to tell if one is within that margin. Signs are counted likewise. A percentage is null where the mean size is within the margin. Agreement between methods doesn't show that they're right.", "quantities": [{"quantity": "the barrier from the lowest earlier minimum on the surface to the saddle, in eV", "methods_and_checks": [{"for": ["amorphous InGaZnO₄ with 6.9 OH per nm²", "hydroxylated α-Al₂O₃(0001), with 15.3 bridging OH per nm²"], "about": "Plane-wave PAW DFT on slabs in the DFT code, with no zero-point terms. A learned potential proposed the structures, r²SCAN+rVV10 converged them, and any other method is a single point on those. This sort of step missed our check against measurements. Against 4 measured apparent activation energies, of silanes with silica's OH and of water with Al–CH₃, with zero-point terms added, r²SCAN+rVV10 was off by 0.27 eV on average (31% of their mean size), and too low in 2. On the same structures the error was 0.26 eV (30%) in HSE06-D3(BJ), 0.28 eV (33%) in rev-vdW-DF2, 0.48 eV (56%) in RPBE. Of 5 differences over 0.3 eV between those cases, r²SCAN+rVV10 had the right sign in 3, and was off by 0.45 eV (55%) on average. One reference was measured in supercritical CO₂, and one is our slope through two measured rates. No barrier of a metal precursor, or on a nitride, was checked. As a rough test of energies, one molecule's ligand exchanges in r²SCAN+rVV10 released this share of a whole cycle's measured heat, which includes the film's condensation: 72% for Al₂O₃. RPBE has no dispersion term, so can put a state that dispersion binds, as it does a large adsorbed molecule, far too high. The methods' agreement is therefore also counted without it."}, {"for": ["amorphous SiO₂ with 4.1 OH per nm²", "α-cristobalite SiO₂(101) with 4.9 single silanols per nm²", "β-Si₃N₄(0001) with 6.0 NH₂ and 6.0 NH per nm²"], "about": "Plane-wave PAW DFT on slabs in the DFT code, with no zero-point terms. A learned potential proposed the structures, r²SCAN+rVV10 converged them, and any other method is a single point on those. This sort of step missed our check against measurements. Against 4 measured apparent activation energies, of silanes with silica's OH and of water with Al–CH₃, with zero-point terms added, r²SCAN+rVV10 was off by 0.27 eV on average (31% of their mean size), and too low in 2. On the same structures the error was 0.26 eV (30%) in HSE06-D3(BJ), 0.28 eV (33%) in rev-vdW-DF2, 0.48 eV (56%) in RPBE. Of 5 differences over 0.3 eV between those cases, r²SCAN+rVV10 had the right sign in 3, and was off by 0.45 eV (55%) on average. One reference was measured in supercritical CO₂, and one is our slope through two measured rates. No barrier of a metal precursor, or on a nitride, was checked. As a rough test of energies, one molecule's ligand exchanges in r²SCAN+rVV10 released this share of a whole cycle's measured heat, which includes the film's condensation: 72% for Al₂O₃. RPBE has no dispersion term, so can put a state that dispersion binds, as it does a large adsorbed molecule, far too high. The methods' agreement is therefore also counted without it. A value “on a cluster” is a hybrid's on the slab, corrected to the named method on a cluster that is cut from it, and so isn't independent of that hybrid's."}], "members": [{"member": "amorphous InGaZnO₄ with 6.9 OH per nm²", "note": "Its own record lists a doubt. Its step draws two distant sites together, and its energies may be far lower at a closer pair. It lies at whichever site of one amorphous patch its own search chose, so a difference from another member can be that of their sites.", "r²SCAN+rVV10": 0.5, "HSE06-D3(BJ)": 0.54, "rev-vdW-DF2": 0.55, "RPBE": 0.91, "ωB97M-V": 0.5}, {"member": "amorphous SiO₂ with 4.1 OH per nm²", "note": "Its first exchange was kept to paired silanols, and so may be at another site than that exchange's own record has. It lies at whichever site of one amorphous patch its own search chose, so a difference from another member can be that of their sites.", "r²SCAN+rVV10": 1.13, "CCSD(T) on a cluster": 1.32, "HSE06-D3(BJ)": 1.23, "rev-vdW-DF2": 1.08, "RPBE": 1.38, "ωB97M-V": 1.26}, {"member": "hydroxylated α-Al₂O₃(0001), with 15.3 bridging OH per nm²", "r²SCAN+rVV10": 0.65, "HSE06-D3(BJ)": 0.61, "rev-vdW-DF2": 0.58, "RPBE": 0.88, "ωB97M-V": 0.76}, {"member": "α-cristobalite SiO₂(101) with 4.9 single silanols per nm²", "r²SCAN+rVV10": 1.43, "CCSD(T) on a cluster": 1.57, "HSE06-D3(BJ)": 1.5, "rev-vdW-DF2": 1.37, "RPBE": 1.65, "ωB97M-V": 1.52}, {"member": "β-Si₃N₄(0001) with 6.0 NH₂ and 6.0 NH per nm²", "r²SCAN+rVV10": 1.96, "CCSD(T) on a cluster": 2.16, "HSE06-D3(BJ)": 1.92, "rev-vdW-DF2": 1.86, "RPBE": 2.53, "ωB97M-V": 2.1}], "agreement": {"margin": 0.03, "all methods but RPBE and CCSD(T) on a cluster": {"on_each_member's_sign": {"agree": 5, "disagree": 0}, "on_each_pair's_order": {"agree": 9, "disagree": 0, "too_close_to_tell": 1}}, "all methods": {"on_each_member's_sign": {"agree": 5, "disagree": 0}, "on_each_pair's_order": {"agree": 9, "disagree": 0, "too_close_to_tell": 1}}, "HSE06-D3(BJ) against r²SCAN+rVV10": {"on_each_member's_sign": {"agree": 5, "disagree": 0}, "on_each_pair's_order": {"agree": 10, "disagree": 0}, "mean_difference": 0.026, "mean_absolute_difference_as_percent_of_the_mean_size": 5.1, "mean_absolute_difference_in_changes_between_members_as_percent_of_their_mean_size": 10.5}, "rev-vdW-DF2 against r²SCAN+rVV10": {"on_each_member's_sign": {"agree": 5, "disagree": 0}, "on_each_pair's_order": {"agree": 9, "disagree": 0, "too_close_to_tell": 1}, "mean_difference": -0.046, "mean_absolute_difference_as_percent_of_the_mean_size": 5.8, "mean_absolute_difference_in_changes_between_members_as_percent_of_their_mean_size": 8.6}, "ωB97M-V against r²SCAN+rVV10": {"on_each_member's_sign": {"agree": 5, "disagree": 0}, "on_each_pair's_order": {"agree": 10, "disagree": 0}, "mean_difference": 0.094, "mean_absolute_difference_as_percent_of_the_mean_size": 8.3, "mean_absolute_difference_in_changes_between_members_as_percent_of_their_mean_size": 8.6}, "RPBE against r²SCAN+rVV10": {"on_each_member's_sign": {"agree": 5, "disagree": 0}, "on_each_pair's_order": {"agree": 9, "disagree": 0, "too_close_to_tell": 1}, "mean_difference": 0.336, "mean_absolute_difference_as_percent_of_the_mean_size": 29.6, "mean_absolute_difference_in_changes_between_members_as_percent_of_their_mean_size": 23.8}, "CCSD(T) on a cluster against r²SCAN+rVV10": {"on_each_member's_sign": {"agree": 3, "disagree": 0}, "on_each_pair's_order": {"agree": 3, "disagree": 0}, "mean_difference": 0.177, "mean_absolute_difference_as_percent_of_the_mean_size": 11.7, "mean_absolute_difference_in_changes_between_members_as_percent_of_their_mean_size": 7.2}}}, {"quantity": "the largest rise on the whole way from the reactants to the products, any desorption included, in eV", "methods_and_checks": [{"for": ["amorphous InGaZnO₄ with 6.9 OH per nm²", "hydroxylated α-Al₂O₃(0001), with 15.3 bridging OH per nm²"], "about": "Plane-wave PAW DFT on slabs in the DFT code, with no zero-point terms. A learned potential proposed the structures, r²SCAN+rVV10 converged them, and any other method is a single point on those. This sort of step missed our check against measurements. Against 4 measured apparent activation energies, of silanes with silica's OH and of water with Al–CH₃, with zero-point terms added, r²SCAN+rVV10 was off by 0.27 eV on average (31% of their mean size), and too low in 2. On the same structures the error was 0.26 eV (30%) in HSE06-D3(BJ), 0.28 eV (33%) in rev-vdW-DF2, 0.48 eV (56%) in RPBE. Of 5 differences over 0.3 eV between those cases, r²SCAN+rVV10 had the right sign in 3, and was off by 0.45 eV (55%) on average. One reference was measured in supercritical CO₂, and one is our slope through two measured rates. No barrier of a metal precursor, or on a nitride, was checked. As a rough test of energies, one molecule's ligand exchanges in r²SCAN+rVV10 released this share of a whole cycle's measured heat, which includes the film's condensation: 72% for Al₂O₃. RPBE has no dispersion term, so can put a state that dispersion binds, as it does a large adsorbed molecule, far too high. The methods' agreement is therefore also counted without it."}, {"for": ["amorphous SiO₂ with 4.1 OH per nm²", "α-cristobalite SiO₂(101) with 4.9 single silanols per nm²", "β-Si₃N₄(0001) with 6.0 NH₂ and 6.0 NH per nm²"], "about": "Plane-wave PAW DFT on slabs in the DFT code, with no zero-point terms. A learned potential proposed the structures, r²SCAN+rVV10 converged them, and any other method is a single point on those. This sort of step missed our check against measurements. Against 4 measured apparent activation energies, of silanes with silica's OH and of water with Al–CH₃, with zero-point terms added, r²SCAN+rVV10 was off by 0.27 eV on average (31% of their mean size), and too low in 2. On the same structures the error was 0.26 eV (30%) in HSE06-D3(BJ), 0.28 eV (33%) in rev-vdW-DF2, 0.48 eV (56%) in RPBE. Of 5 differences over 0.3 eV between those cases, r²SCAN+rVV10 had the right sign in 3, and was off by 0.45 eV (55%) on average. One reference was measured in supercritical CO₂, and one is our slope through two measured rates. No barrier of a metal precursor, or on a nitride, was checked. As a rough test of energies, one molecule's ligand exchanges in r²SCAN+rVV10 released this share of a whole cycle's measured heat, which includes the film's condensation: 72% for Al₂O₃. RPBE has no dispersion term, so can put a state that dispersion binds, as it does a large adsorbed molecule, far too high. The methods' agreement is therefore also counted without it. A value “on a cluster” is a hybrid's on the slab, corrected to the named method on a cluster that is cut from it, and so isn't independent of that hybrid's."}], "members": [{"member": "amorphous InGaZnO₄ with 6.9 OH per nm²", "note": "Its own record lists a doubt. Its step draws two distant sites together, and its energies may be far lower at a closer pair. It lies at whichever site of one amorphous patch its own search chose, so a difference from another member can be that of their sites.", "r²SCAN+rVV10": 0.5, "HSE06-D3(BJ)": 0.54, "rev-vdW-DF2": 0.55, "RPBE": 0.91, "ωB97M-V": 0.5}, {"member": "amorphous SiO₂ with 4.1 OH per nm²", "note": "Its first exchange was kept to paired silanols, and so may be at another site than that exchange's own record has. It lies at whichever site of one amorphous patch its own search chose, so a difference from another member can be that of their sites.", "r²SCAN+rVV10": 1.13, "CCSD(T) on a cluster": 1.32, "HSE06-D3(BJ)": 1.23, "rev-vdW-DF2": 1.08, "RPBE": 1.38, "ωB97M-V": 1.26}, {"member": "hydroxylated α-Al₂O₃(0001), with 15.3 bridging OH per nm²", "r²SCAN+rVV10": 0.91, "HSE06-D3(BJ)": 0.84, "rev-vdW-DF2": 0.8, "RPBE": 0.88, "ωB97M-V": 0.88}, {"member": "α-cristobalite SiO₂(101) with 4.9 single silanols per nm²", "r²SCAN+rVV10": 1.43, "CCSD(T) on a cluster": 1.57, "HSE06-D3(BJ)": 1.5, "rev-vdW-DF2": 1.37, "RPBE": 1.65, "ωB97M-V": 1.52}, {"member": "β-Si₃N₄(0001) with 6.0 NH₂ and 6.0 NH per nm²", "r²SCAN+rVV10": 1.96, "CCSD(T) on a cluster": 2.16, "HSE06-D3(BJ)": 1.92, "rev-vdW-DF2": 1.86, "RPBE": 2.53, "ωB97M-V": 2.1}], "agreement": {"margin": 0.03, "all methods but RPBE and CCSD(T) on a cluster": {"on_each_member's_sign": {"agree": 5, "disagree": 0}, "on_each_pair's_order": {"agree": 10, "disagree": 0}}, "all methods": {"on_each_member's_sign": {"agree": 5, "disagree": 0}, "on_each_pair's_order": {"agree": 9, "disagree": 0, "too_close_to_tell": 1}}, "HSE06-D3(BJ) against r²SCAN+rVV10": {"on_each_member's_sign": {"agree": 5, "disagree": 0}, "on_each_pair's_order": {"agree": 10, "disagree": 0}, "mean_difference": 0.02, "mean_absolute_difference_as_percent_of_the_mean_size": 5.4, "mean_absolute_difference_in_changes_between_members_as_percent_of_their_mean_size": 13.1}, "rev-vdW-DF2 against r²SCAN+rVV10": {"on_each_member's_sign": {"agree": 5, "disagree": 0}, "on_each_pair's_order": {"agree": 10, "disagree": 0}, "mean_difference": -0.054, "mean_absolute_difference_as_percent_of_the_mean_size": 6.2, "mean_absolute_difference_in_changes_between_members_as_percent_of_their_mean_size": 10.8}, "ωB97M-V against r²SCAN+rVV10": {"on_each_member's_sign": {"agree": 5, "disagree": 0}, "on_each_pair's_order": {"agree": 10, "disagree": 0}, "mean_difference": 0.066, "mean_absolute_difference_as_percent_of_the_mean_size": 6.6, "mean_absolute_difference_in_changes_between_members_as_percent_of_their_mean_size": 13.7}, "RPBE against r²SCAN+rVV10": {"on_each_member's_sign": {"agree": 5, "disagree": 0}, "on_each_pair's_order": {"agree": 9, "disagree": 0, "too_close_to_tell": 1}, "mean_difference": 0.284, "mean_absolute_difference_as_percent_of_the_mean_size": 25.0, "mean_absolute_difference_in_changes_between_members_as_percent_of_their_mean_size": 40.4}, "CCSD(T) on a cluster against r²SCAN+rVV10": {"on_each_member's_sign": {"agree": 3, "disagree": 0}, "on_each_pair's_order": {"agree": 3, "disagree": 0}, "mean_difference": 0.177, "mean_absolute_difference_as_percent_of_the_mean_size": 11.7, "mean_absolute_difference_in_changes_between_members_as_percent_of_their_mean_size": 7.2}}}, {"quantity": "the reaction energy, in eV", "methods_and_checks": [{"for": ["amorphous InGaZnO₄ with 6.9 OH per nm²", "hydroxylated α-Al₂O₃(0001), with 15.3 bridging OH per nm²"], "about": "Plane-wave PAW DFT on slabs in the DFT code, with no zero-point terms. A learned potential proposed the structures, r²SCAN+rVV10 converged them, and any other method is a single point on those. This sort of step missed our check against measurements. Against 4 measured apparent activation energies, of silanes with silica's OH and of water with Al–CH₃, with zero-point terms added, r²SCAN+rVV10 was off by 0.27 eV on average (31% of their mean size), and too low in 2. On the same structures the error was 0.26 eV (30%) in HSE06-D3(BJ), 0.28 eV (33%) in rev-vdW-DF2, 0.48 eV (56%) in RPBE. Of 5 differences over 0.3 eV between those cases, r²SCAN+rVV10 had the right sign in 3, and was off by 0.45 eV (55%) on average. One reference was measured in supercritical CO₂, and one is our slope through two measured rates. No barrier of a metal precursor, or on a nitride, was checked. As a rough test of energies, one molecule's ligand exchanges in r²SCAN+rVV10 released this share of a whole cycle's measured heat, which includes the film's condensation: 72% for Al₂O₃. RPBE has no dispersion term, so can put a state that dispersion binds, as it does a large adsorbed molecule, far too high. The methods' agreement is therefore also counted without it."}, {"for": ["amorphous SiO₂ with 4.1 OH per nm²", "α-cristobalite SiO₂(101) with 4.9 single silanols per nm²", "β-Si₃N₄(0001) with 6.0 NH₂ and 6.0 NH per nm²"], "about": "Plane-wave PAW DFT on slabs in the DFT code, with no zero-point terms. A learned potential proposed the structures, r²SCAN+rVV10 converged them, and any other method is a single point on those. This sort of step missed our check against measurements. Against 4 measured apparent activation energies, of silanes with silica's OH and of water with Al–CH₃, with zero-point terms added, r²SCAN+rVV10 was off by 0.27 eV on average (31% of their mean size), and too low in 2. On the same structures the error was 0.26 eV (30%) in HSE06-D3(BJ), 0.28 eV (33%) in rev-vdW-DF2, 0.48 eV (56%) in RPBE. Of 5 differences over 0.3 eV between those cases, r²SCAN+rVV10 had the right sign in 3, and was off by 0.45 eV (55%) on average. One reference was measured in supercritical CO₂, and one is our slope through two measured rates. No barrier of a metal precursor, or on a nitride, was checked. As a rough test of energies, one molecule's ligand exchanges in r²SCAN+rVV10 released this share of a whole cycle's measured heat, which includes the film's condensation: 72% for Al₂O₃. RPBE has no dispersion term, so can put a state that dispersion binds, as it does a large adsorbed molecule, far too high. The methods' agreement is therefore also counted without it. A value “on a cluster” is a hybrid's on the slab, corrected to the named method on a cluster that is cut from it, and so isn't independent of that hybrid's."}], "members": [{"member": "amorphous InGaZnO₄ with 6.9 OH per nm²", "note": "Its own record lists a doubt. Its step draws two distant sites together, and its energies may be far lower at a closer pair. It lies at whichever site of one amorphous patch its own search chose, so a difference from another member can be that of their sites.", "r²SCAN+rVV10": 0.15, "HSE06-D3(BJ)": 0.19, "rev-vdW-DF2": 0.2, "RPBE": 0.08, "ωB97M-V": 0.14}, {"member": "amorphous SiO₂ with 4.1 OH per nm²", "note": "Its first exchange was kept to paired silanols, and so may be at another site than that exchange's own record has. It lies at whichever site of one amorphous patch its own search chose, so a difference from another member can be that of their sites.", "r²SCAN+rVV10": 0.36, "CCSD(T) on a cluster": 0.26, "HSE06-D3(BJ)": 0.44, "rev-vdW-DF2": 0.35, "RPBE": 0.17, "ωB97M-V": 0.32}, {"member": "hydroxylated α-Al₂O₃(0001), with 15.3 bridging OH per nm²", "r²SCAN+rVV10": 0.53, "HSE06-D3(BJ)": 0.5, "rev-vdW-DF2": 0.42, "RPBE": 0.24, "ωB97M-V": 0.48}, {"member": "α-cristobalite SiO₂(101) with 4.9 single silanols per nm²", "r²SCAN+rVV10": 0.29, "CCSD(T) on a cluster": 0.2, "HSE06-D3(BJ)": 0.33, "rev-vdW-DF2": 0.26, "RPBE": 0.11, "ωB97M-V": 0.26}, {"member": "β-Si₃N₄(0001) with 6.0 NH₂ and 6.0 NH per nm²", "r²SCAN+rVV10": 1.23, "CCSD(T) on a cluster": 1.09, "HSE06-D3(BJ)": 1.19, "rev-vdW-DF2": 1.22, "RPBE": 1.27, "ωB97M-V": 1.1}], "agreement": {"margin": 0.03, "all methods but RPBE and CCSD(T) on a cluster": {"on_each_member's_sign": {"agree": 5, "disagree": 0}, "on_each_pair's_order": {"agree": 10, "disagree": 0}}, "all methods": {"on_each_member's_sign": {"agree": 5, "disagree": 0}, "on_each_pair's_order": {"agree": 9, "disagree": 0, "too_close_to_tell": 1}}, "HSE06-D3(BJ) against r²SCAN+rVV10": {"on_each_member's_sign": {"agree": 5, "disagree": 0}, "on_each_pair's_order": {"agree": 10, "disagree": 0}, "mean_difference": 0.018, "mean_absolute_difference_as_percent_of_the_mean_size": 9.0, "mean_absolute_difference_in_changes_between_members_as_percent_of_their_mean_size": 12.9}, "rev-vdW-DF2 against r²SCAN+rVV10": {"on_each_member's_sign": {"agree": 5, "disagree": 0}, "on_each_pair's_order": {"agree": 10, "disagree": 0}, "mean_difference": -0.022, "mean_absolute_difference_as_percent_of_the_mean_size": 8.2, "mean_absolute_difference_in_changes_between_members_as_percent_of_their_mean_size": 14.2}, "ωB97M-V against r²SCAN+rVV10": {"on_each_member's_sign": {"agree": 5, "disagree": 0}, "on_each_pair's_order": {"agree": 10, "disagree": 0}, "mean_difference": -0.052, "mean_absolute_difference_as_percent_of_the_mean_size": 10.2, "mean_absolute_difference_in_changes_between_members_as_percent_of_their_mean_size": 10.8}, "RPBE against r²SCAN+rVV10": {"on_each_member's_sign": {"agree": 5, "disagree": 0}, "on_each_pair's_order": {"agree": 9, "disagree": 0, "too_close_to_tell": 1}, "mean_difference": -0.138, "mean_absolute_difference_as_percent_of_the_mean_size": 30.1, "mean_absolute_difference_in_changes_between_members_as_percent_of_their_mean_size": 32.5}, "CCSD(T) on a cluster against r²SCAN+rVV10": {"on_each_member's_sign": {"agree": 3, "disagree": 0}, "on_each_pair's_order": {"agree": 3, "disagree": 0}, "mean_difference": -0.11, "mean_absolute_difference_as_percent_of_the_mean_size": 17.6, "mean_absolute_difference_in_changes_between_members_as_percent_of_their_mean_size": 5.3}}}]}